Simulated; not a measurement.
{"formula": "CaO", "space_group": "Fm-3m", "property": "the gap in a hybrid made for molecules, with unscreened exchange at long range", "method": {"name": "a long-range corrected hybrid, starting from the crystal as relaxed in r²SCAN", "program": "dft", "settings": {"hybrid": "LC-wPBE"}, "run_in": "LC-ωPBE", "as_run": ["The DFT code calculated the crystal as relaxed in r²SCAN, with no atom moved, in LC-ωPBE, which has no exact exchange at short range and 100% at long range, on PBE."], "in_general": "CAM-B3LYP (Yanai et al., 2004) and LC-ωPBE (Vydrov and Scuseria, 2006) lack a crystal's screening. Spin–orbit coupling and zero-point motion are left out. Allowing for those, in our tests CAM-B3LYP's gaps were 1 to 3 eV too wide in semiconductors and main-group oxides, and LC-ωPBE's 4 to 5, reaching 5 and 7 with partly filled d shells. CAM-B3LYP was within about 1 eV in alkali halides and alkaline-earth fluorides. The DFT code gives the levels and the moments. Our own scripts find the band edges, taking levels between the k-mesh's points from a like hybrid of shorter range."}, "notes": ["The DFT code calculated the crystal as relaxed in r²SCAN, with no atom moved, in LC-ωPBE, which has no exact exchange at short range and 100% at long range, on PBE."], "structure": {"cell": {"a": 4.795}, "sites": [["Ca", "4a", 0, 0, 0], ["O", "4b", 0.5, 0.5, 0.5]], "relaxed_in": "r²SCAN", "starting_structure": "a measured one from the Crystallography Open Database"}, "values": {"band_gap_by_LC-ωPBE_in_eV": 10.79}, "notes_on_the_results": {"notes": ["Band gap (LC-ωPBE): 10.79 eV, indirect, from Γ to X. The least direct gap is 11.34 eV, at X. r²SCAN's own gap is 4.20 eV, and its least direct gap is 4.57 eV."]}, "run_times": {"this_calculation": ["LC-ωPBE single point (2 atoms, 6×6×6 k-mesh): 2 s on 16 vCPUs (Intel Xeon)."]}}